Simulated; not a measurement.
{"formula": "LaMnCuGe2", "space_group": "I-4m2", "property": "orbital make-up of the electronic states", "method": {"name": "r²SCAN, with Löwdin's projections of the states", "program": "our DFT code", "known_error": "In our tests on 61 crystals, our DFT code and VASP agreed within 0.05 eV on a centre and 1 point on a share nine times in ten, but another choice of orbitals often changes a share by 10 to 60% of itself, and typically moves a centre by 0.1 eV, or by 0.3 for an early metal's d and 0.7 for a metal's p."}, "notes": ["Our DFT code projects the states on free atoms' orbitals, made orthogonal by Löwdin's method, and our own script averages over energy, so counts and shares are approximate.", "A shell's centre is the mean energy of the middle 80% of its filled states, over all its element's atoms, and its marks are the means around their 10% and 90% points. Its count includes its share of the bonds, so a formally empty shell has one too.", "Energies are from the Fermi level, and states are counted down to −12 eV, or −17 for La 5d, Ge 4s and Ge 4p. A shell may have gaps between its marks, so its centre is a mean and needn't be a level. Weight in a distant band can pull a mark far out, and the centre too.", "Densities of states are of both spins, and are converged to about 5%, except beside narrow peaks and in dips. Those at the Fermi level are averaged over about 0.1 eV, so beside a steep edge they take in its tail.", "The rest of the states lies in shells that aren't named, such as most elements' outer s, or in no orbital, as between the atoms. Most metals' empty p shells aren't projected on, so their neighbours' counts and shares take in part of that weight.", "The d shell of La is wide enough to take in part of the neighbours' states, so its weight in the filled states and at the Fermi level can be too high.", "The f shell of La is empty in the free atom, so its count is mixed in from other states, and its weight in the filled states and at the Fermi level depends much on the projection.", "The remaining notes are on the crystal's structure and ground state.", "r²SCAN can give a metal moments that are too large, or that the real one lacks, and can choose the wrong order."], "structure": {"cell": {"a": 4.232, "c": 10.58}, "sites": [["La", "2a", 0, 0, 0], ["Mn", "2c", 0, 0.5, 0.25], ["Cu", "2d", 0, 0.5, 0.75], ["Ge", "4e", 0, 0, 0.378]], "relaxed_in": "r²SCAN", "starting_structure": "a calculated one from the Materials Project"}, "values": {"filled_shells": {"La 5d": {"electrons_per_atom": 2.2, "centre_eV": -2.73, "lower_mark_eV": -8.1, "upper_mark_eV": -0.5}, "La 4f": {"electrons_per_atom": 0.2, "centre_eV": -1.89, "lower_mark_eV": -5.3, "upper_mark_eV": -0.2}, "Mn 3d": {"electrons_per_atom": 5.6, "centre_eV": -3.25, "lower_mark_eV": -4.5, "upper_mark_eV": -1.3}, "Cu 3d": {"electrons_per_atom": 9.7, "centre_eV": -3.37, "lower_mark_eV": -4.2, "upper_mark_eV": -2.3}, "Ge 4s": {"electrons_per_atom": 1.4, "centre_eV": -9.06, "lower_mark_eV": -10.4, "upper_mark_eV": -4.5}, "Ge 4p": {"electrons_per_atom": 3.2, "centre_eV": -3.07, "lower_mark_eV": -5.7, "upper_mark_eV": -1.0}}, "states_at_the_fermi_level_per_eV_per_atom": 0.39, "mean_states_per_eV_per_atom_in_ranges_from_the_fermi_level": {"−1.5 to 0 eV": 0.44, "−0.3 to 0 eV": 0.37, "0 to 0.3 eV": 0.4, "0 to 1.5 eV": 0.59}, "shares_at_the_fermi_level_percent": {"La 5d": 28, "Ge 4p": 25, "Mn 3d": 25, "Cu 3d": 6, "La 4f": 4, "Ge 4s": 3, "the rest": 8}, "states_at_the_fermi_level_per_eV_per_atom_of_its_element": {"La 5d": 0.54, "La 4f": 0.083, "Mn 3d": 0.49, "Cu 3d": 0.12, "Ge 4s": 0.028, "Ge 4p": 0.25}}, "ground_state": {"method": "r²SCAN", "program": "our DFT code", "energy_above_hull_meV_per_atom": 20, "magnetic_order": "ferromagnetic"}, "notes_on_the_results": {"notes": ["Within 1.5 eV of the Fermi level the density of states, per eV and atom and averaged over about 0.1 eV, is highest (1.02) at +1.40 eV. Within 1.5 eV of the Fermi level it is lowest (0.22) at +0.50 eV."]}, "run_times": {"this_property": ["Our DFT code, r²SCAN single point with density of states (5 atoms, 9×9×9 k-mesh, 17×17×17 k-mesh for the density of states, spin-polarised): 45 s on 16 vCPUs (AMD EPYC)."]}}